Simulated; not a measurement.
{"formula": "Ba", "space_group": "Im-3m", "property": "sound speeds, the Debye temperature, and rough estimates of the thermal conductivity", "method": {"name": "Christoffel's equation for sound, starting from the crystal as relaxed in r²SCAN+D4", "program": "dft", "run_in": "r²SCAN+D4", "by_quantity": ["Debye temperature, longitudinal speed of sound, transverse speed of sound: r²SCAN+D4, from the elastic constants"], "in_general": "The elastic constants, from strained cells in the ground state's own method, give the speeds and the Debye temperature. Cahill's model gives the conductivity of a glass, and Slack's formula a rough one for the crystal, with no scattering calculated and the anharmonicity guessed from Poisson's ratio. In our test on 51 measured crystals, with r²SCAN's elastic constants, Slack's was typically off by a factor of 2.6, either way. The ground state's own program gives the stresses. Our own scripts fit the elastic constants to them, and apply the published formulas."}, "structure": {"cell": {"a": 5.045}, "sites": [["Ba", "2a", 0, 0, 0]], "relaxed_in": "r²SCAN+D4", "starting_structure": "a measured one from the Crystallography Open Database"}, "values": {"longitudinal_sound_speed_of_a_polycrystal_in_km/s": 2.16, "shear_sound_speed_of_a_polycrystal_in_km/s": 1.3, "Debye_mean_of_the_sound_speeds_in_km/s": 1.41, "highest_sound_speed_in_any_direction_in_km/s": 2.42, "lowest_sound_speed_in_any_direction_in_km/s": 0.96, "acoustic_impedance_of_a_polycrystal_in_MRayl": 7.7, "Debye_temperature_from_the_elastic_constants_in_K": 105, "least_lattice_thermal_conductivity_at_300_K_by_Cahill's_model_in_W/(m_K)": 0.16, "lattice_thermal_conductivity_at_300_K_by_Slack's_formula_in_W/(m_K)": null}, "notes_on_the_results": {"notes": ["Sound, from the elastic constants by the DFT code's r²SCAN+D4: in a polycrystal 2.16 km/s lengthwise and 1.30 in shear, from a bulk modulus of 8.6 GPa, a shear modulus of 6.0 GPa and a density of 3.55 g/cm³. Its acoustic impedance is 7.7 MRayl.", "The three waves' speeds in km/s are 1.91, 1.61 and 1.61 along a. Over all directions they range from 0.96 to 2.42.", "Debye temperature: 105 K, from a mean speed of 1.41 km/s, which is over the single crystal's directions and weights the slowest waves most.", "Cahill's model gives 0.16 W/(m K) at 300 K for the conductivity that its lattice would have as a glass, which is roughly the least that it could have.", "In r²SCAN+D4 it is a metal, whose electrons carry and scatter heat, so Slack's estimate is left out.", "A scan of these strained cells with the program dftd4 found no sharp step in D4."]}, "run_times": {"this_calculation": ["r²SCAN+D4 relaxation in a fixed cell for the elastic constants, 2 runs (1 atom, 19×19×19 k-mesh, 1 step): 9 to 13 s each on 16 vCPUs (Intel Xeon).", "r²SCAN+D4 relaxation in a fixed cell for the elastic constants (1 atom, 19×19×19 k-mesh, 1 step): 4 s on 4 vCPUs (AMD EPYC).", "dftd4, D4 dispersion coefficients under strain (1 atom): 1 s on 4 vCPUs (AMD EPYC).", "Together these used 6.2 vCPU-minutes."]}}